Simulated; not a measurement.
{"formula": "HfZrGe2O8", "space_group": "I-4m2", "property": "phonon spectrum", "method": {"name": "harmonic phonons by finite displacements in r²SCAN", "program": "The DFT code for the forces and phonopy 4.13 for the interpolation, with our own scripts for the force constants and sums", "known_error": "In our tests of r²SCAN on insulators without moments, the highest optical frequency at Γ, without any longitudinal shift, was typically 1.3% from the measured one (91 crystals) and the entropy at 298 K 1.2% (62), with nine in ten within about 6 and 4%, but one soft polar mode was 30% too low."}, "notes": ["The force constants are from frozen waves at 4 distinct wavevectors, on a superlattice that is at least 11 Å across.", "The LO–TO splitting is from Born charges and ε∞ found by perturbation theory with r²SCAN.", "The sums over the modes are given whether or not the crystal survives to each temperature, and leave out anharmonicity and thermal expansion.", "An instability between the calculated wavevectors could be missed, as could a weak one to a uniform strain.", "The Debye temperature is that of a Debye spectrum with the same mean frequency, and can lie far from the usual one, which rests on the sound waves.", "The dispersion's lines are in the reciprocal axes of the conventional cell, and run from Γ up to the wave that doubles the primitive cell. A point with * is interpolated, which is least sure for the lowest branches, and can make a real mode imaginary. At ζ = 0 the longitudinal modes have their shift for that direction.", "Wavevectors q are in the reciprocal axes of the conventional cell.", "The values leave out spin–orbit coupling.", "The remaining notes are on the crystal's structure and ground state.", "The gap in r²SCAN is typically 20 to 30% too narrow, by our tests."], "structure": {"cell": {"a": 6.692, "c": 6.266}, "sites": [["Hf", "2a", 0, 0, 0], ["Zr", "2c", 0, 0.5, 0.25], ["Ge", "2b", 0, 0, 0.5], ["Ge", "2d", 0, 0.5, 0.75], ["O", "8i", 0.1867, 0, 0.6937], ["O", "8i", 0.3117, 0, 0.0579]], "relaxed_in": "r²SCAN", "starting_structure": "a calculated one from the Alexandria database"}, "values": {"has_imaginary_modes": false, "highest_frequency_cm-1": 946, "optical_frequencies_at_gamma_cm-1": [112, 145, 145, 159, 185, 185, 206, 218, 231, 231, 265, 265, 272, 298, 298, 301, 355, 355, 363, 387, 430, 430, 435, 524, 531, 712, 712, 789, 789, 823, 883, 884, 915], "frequencies_at_zone_boundary_cm-1": {"q = (0, 0, 1)": [78, 78, 123, 148, 148, 160, 210, 210, 223, 223, 239, 243, 250, 252, 268, 268, 270, 296, 324, 324, 333, 333, 446, 446, 471, 474, 490, 493, 711, 711, 790, 790, 879, 880, 918, 920], "q = (1/2, 0, 1/2)": [88, 124, 126, 134, 144, 166, 172, 184, 212, 214, 227, 243, 259, 273, 276, 284, 285, 296, 315, 323, 352, 378, 382, 416, 434, 475, 525, 553, 712, 784, 788, 803, 845, 878, 886, 931], "q = (1/2, 1/2, 0)": [97, 119, 129, 155, 163, 191, 198, 206, 207, 208, 208, 222, 231, 232, 266, 273, 295, 306, 315, 319, 352, 363, 415, 425, 483, 487, 498, 506, 754, 760, 854, 857, 860, 863, 878, 884]}, "dispersion_cm-1": {"(ζ, 0, 0)": {"ζ = 0": [0, 0, 0, 112, 145, 146, 159, 185, 186, 206, 218, 231, 247, 265, 272, 294, 298, 301, 335, 355, 363, 387, 415, 430, 431, 435, 524, 531, 712, 789, 789, 823, 866, 883, 884, 915], "ζ = 1/2*": [61, 87, 135, 137, 148, 170, 189, 191, 210, 211, 219, 231, 242, 257, 271, 280, 285, 294, 306, 339, 343, 367, 423, 441, 456, 477, 509, 512, 712, 773, 789, 846, 869, 881, 886, 911], "ζ = 1": [78, 78, 123, 148, 148, 160, 210, 210, 223, 223, 239, 243, 250, 252, 268, 268, 270, 296, 324, 324, 333, 333, 446, 446, 471, 474, 490, 493, 711, 711, 790, 790, 879, 880, 918, 920]}, "(ζ, ζ, 0)": {"ζ = 0": [0, 0, 0, 112, 145, 146, 159, 185, 186, 206, 218, 231, 247, 265, 272, 294, 298, 301, 335, 355, 363, 387, 415, 430, 431, 435, 524, 531, 712, 789, 789, 823, 866, 883, 884, 915], "ζ = 1/4*": [65, 81, 111, 127, 144, 161, 167, 195, 196, 213, 215, 229, 237, 265, 278, 281, 283, 310, 315, 345, 346, 394, 401, 429, 443, 472, 518, 518, 726, 781, 814, 833, 867, 876, 882, 906], "ζ = 1/2": [97, 119, 129, 155, 163, 191, 198, 206, 207, 208, 208, 222, 231, 232, 266, 273, 295, 306, 315, 319, 352, 363, 415, 425, 483, 487, 498, 506, 754, 760, 854, 857, 860, 863, 878, 884]}, "(0, 0, ζ)": {"ζ = 0": [0, 0, 0, 112, 145, 145, 160, 185, 185, 206, 218, 231, 231, 265, 265, 297, 298, 298, 355, 355, 355, 363, 387, 430, 430, 523, 531, 533, 712, 712, 789, 789, 883, 884, 901, 915], "ζ = 1/2*": [85, 85, 124, 124, 153, 155, 161, 161, 207, 223, 233, 242, 242, 258, 270, 270, 300, 313, 313, 334, 380, 380, 398, 411, 411, 481, 524, 555, 712, 712, 789, 789, 858, 872, 897, 946], "ζ = 1": [78, 78, 123, 148, 148, 160, 210, 210, 223, 223, 239, 243, 250, 252, 268, 268, 270, 296, 324, 324, 333, 333, 446, 446, 471, 474, 490, 493, 711, 711, 790, 790, 879, 880, 918, 920]}}, "density_of_states": {"bin_width_cm-1": 50, "percent_of_modes": [0, 3, 9, 10, 13, 13, 8, 5, 7, 4, 5, 1, 0, 0, 3, 4, 4, 8, 3]}, "mean_frequency_cm-1": 402, "mean_frequency_by_element_cm-1": {"Hf": 160, "Zr": 232, "Ge": 314, "O": 476}, "debye_temperature_of_the_mean_frequency_K": 771, "widest_gap_cm-1": 153, "branch_groups": [{"branches": 28, "range_cm-1": [0, 558], "kinetic_energy_percent": {"O": 60, "Ge": 19, "Hf": 11, "Zr": 11}}, {"branches": 8, "range_cm-1": [711, 946], "kinetic_energy_percent": {"O": 91}}], "zero_point_energy_meV_per_atom": 74.8, "vibrational_free_energy_meV_per_atom": {"50 K": 75, "100 K": 74, "200 K": 66, "298 K": 51, "600 K": -29, "1000 K": -189}, "vibrational_entropy_J_per_K_mol_atoms": {"50 K": 0.8, "100 K": 3.8, "200 K": 11.3, "298 K": 17.8, "600 K": 32.2, "1000 K": 44.2}, "isochoric_heat_capacity_J_per_K_mol_atoms": {"50 K": 2.1, "100 K": 7.3, "200 K": 14.4, "298 K": 18.1, "600 K": 22.6, "1000 K": 24.0}, "isochoric_specific_heat_at_298_K_J_per_g_K": 0.401, "mean_on_site_force_constant_N_per_m": {"Hf": 341, "Zr": 345, "Ge": 609, "O": 276}, "rms_displacement_along_one_axis_at_298_K_Å": {"Hf": 0.054, "Zr": 0.055, "Ge": 0.056, "O": 0.08}, "rms_displacement_along_one_axis_at_0_K_Å": {"Hf": 0.027, "Zr": 0.031, "Ge": 0.032, "O": 0.056}, "rms_displacement_by_axis_at_298_K_Å": {"Hf": {"c": 0.053, "perpendicular to c": 0.055}, "Zr": {"c": 0.053, "perpendicular to c": 0.055}, "Ge": {"c": 0.046, "perpendicular to c": 0.06}, "O": {"c": 0.067, "perpendicular to c": 0.085}}}, "ground_state": {"method": "r²SCAN", "program": "dft", "energy_above_hull_meV_per_atom": 21, "magnetic_order": "none"}, "notes_on_the_results": {"notes": ["The optical frequencies at Γ are without the shift of the longitudinal modes, which takes none above the highest.", "The zone's boundary is listed only where a wave doubles the cell. The softest mode there has 44% of its kinetic energy on Hf, 28% on Ge, 16% on Zr and 12% on O, and moves the atoms mostly perpendicular to c."]}, "run_times": {"this_property": ["r²SCAN single point, 55 runs: from 11 s (12 atoms, 4×4×4 k-mesh) to 32 s (24 atoms, 32 k-points) on 4 vCPUs (AMD EPYC), summing to 22 min.", "r²SCAN DFPT permittivity and Born charges with their ground state (12 atoms, 4×4×4 k-mesh, further k-points of its own for the field's response): 23 s on 4 vCPUs (AMD EPYC).", "phonopy, phonon spectrum and thermal properties from given force constants (12 atoms): 3 s on 4 vCPUs (AMD EPYC).", "phonopy, phonon density of states from given force constants (12 atoms): 3 s on 4 vCPUs (AMD EPYC).", "phonopy, phonon dispersion from given force constants (12 atoms): 3 s on 4 vCPUs (AMD EPYC).", "Together these used 91 vCPU-minutes."]}}